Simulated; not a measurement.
{"formula": "CaBiF6", "space_group": "R-3", "property": "effective masses", "method": {"name": "r²SCAN without spin–orbit coupling or phonons, as the bare bands' conductivity masses, averaged over each edge's carriers at 300 K", "program": "The DFT code and BoltzTraP2 26.3.1", "known_error": "We have no test on magnets or on bands as narrow as its electrons' and holes', whose masses depend strongly on the functional, and whose real carriers often hop as small polarons."}, "notes": ["A carrier's mass is the harmonic mean over directions.", "The distance to the next band is the least at one k-point, among the states within 0.1 eV of the edge.", "The moments are held in their order, which a real crystal may have lost at 300 K. Another order, even of nearly the same energy, can halve or double a heavy mass.", "Values are capped at 50 mₑ. A heavier mass is only rough, and the interpolation's noise can make it far too light.", "The remaining notes are on the crystal's structure and ground state.", "r²SCAN can choose the wrong magnetic order, or give one to a crystal that really has none."], "caution": "Some of these results are doubtful; see the notes after them.", "values": {"electron_mass_mₑ": 23, "electron_masses_by_direction_mₑ": {"in the ab plane": 21, "along c": 29}, "electron_density_of_states_mass_mₑ": 9.0, "effective_density_of_conduction_states_at_300_K_per_cm3": 6.7e+20, "distance_to_the_next_conduction_band_of_its_spin_eV": "over 5", "hole_mass_mₑ": "over 50", "hole_masses_by_direction_mₑ": {"in the ab plane": 39, "along c": "over 50"}, "hole_density_of_states_mass_mₑ": 28, "effective_density_of_valence_states_at_300_K_per_cm3": 3.7e+21, "distance_to_the_next_valence_band_of_its_spin_eV": 2.29}, "structure": {"cell": {"a": 5.602, "c": 15.62}, "sites": [["Ca", "3a", 0, 0, 0], ["Bi", "3b", 0, 0, 0.5], ["F", "18f", 0.0092, 0.3774, 0.247]], "relaxed_in": "r²SCAN", "starting_structure": "a calculated one from the Materials Project"}, "ground_state": {"method": "r²SCAN", "program": "dft", "energy_above_hull_meV_per_atom": 90, "magnetic_order": "antiferromagnetic"}, "notes_on_the_results": {"notes": ["Electrons: 21.1 mₑ in the ab plane and 28.9 along c, with a harmonic mean of 23.2. Their density-of-states mass, with all bands and valleys, is 8.96 mₑ. At the edge's own wavevector, the next band of its spin lies 6.01 eV higher. Among the states within 0.1 eV of the edge, that vertical distance falls to about 5.67 eV.", "Holes: 39.3 mₑ in the ab plane and 120 along c, with a harmonic mean of 51. Their density-of-states mass, with all bands and valleys, is 27.8 mₑ. At the edge's own wavevector, the next band of its spin lies 2.41 eV lower. Among the states within 0.1 eV of the edge, that vertical distance falls to about 2.29 eV.", "The gap of these bands, 0.64 eV, is well under HSE06's, 1.54, so their edges may be other states than the real ones, or have other shapes.", "The magnetic cell is twice as large as the crystal's primitive cell. That folds the bands, so the next band can be the same one, brought from another wavevector.", "The remaining notes are on the crystal's structure and ground state.", "Each spin is spread over several atoms or lies between them. The spin density's absolute value adds up to 1.09 μB per formula unit, and the moments within atomic spheres, without their signs, to 0.85. The state that counts as parallel spins has a net moment of 1.00 μB per formula unit.", "Where a spin is spread over several atoms, as here, the gap in r²SCAN was typically about half of HSE06's in our tests.", "By the formula's charges, its Bi has a partly filled s shell, so in the real crystal those ions may split into two valences, and have no moments. In our tests the lowest forms of BaBiO₃, SrBiO₃ and BiO₂ had two Bi sites and no moments."]}, "run_times": {"this_property": ["r²SCAN single point with band energies, 3 runs (16 atoms, 196 k-points, spin-polarised): from 33 s (bands at 1 k-point) to 54 s (bands at 42 k-points) on 4 vCPUs (Intel Xeon), summing to 2.3 min.", "r²SCAN single point with band energies, 2 runs (16 atoms, 196 k-points, bands at 320 k-points, spin-polarised): 37 s to 1.7 min each on 16 vCPUs (Intel Xeon).", "BoltzTraP2, band interpolation and Boltzmann transport (16 atoms, 4 bands, 48 irreducible k-points): 3 s on 4 vCPUs (AMD EPYC).", "Together these used 47 vCPU-minutes."]}}